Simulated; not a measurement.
{"formula": "CdZnSe2", "space_group": "R3m", "property": "point defect", "of": {"defect": "N on Se's site", "site": ["Se", "3a", 0, 0, 0.6161]}, "method": {"name": "r²SCAN+rVV10 supercell at one k-point, searched from several starting structures in PBEsol, corrected for its size, and set against HSE06's band edges", "program": "VASP 6.6.1, with our DFT code for the band edges and the permittivity, and pydefect 0.10.1 for the correction", "known_error": "Twenty-four acceptors' levels were 0.26 eV from measured ones on average, and mostly too deep; formation energies were 0.5 eV off for Schottky and Frenkel pairs, nearly all in halides, and a like calculation of neutral oxygen vacancies was 0.8 eV off."}, "notes": ["Charges from +1 to −1 were calculated, in a supercell of 48 atoms whose images lie 11.0 Å apart. There, at one mean-value k-point, away from Γ, VASP relaxed eleven defect structures with PBEsol, and then, with r²SCAN+rVV10, the best at each charge that the defect held. A relaxation stops, often at its first step in the second functional, once it is predicted to gain under 4 meV more in the first or 8 meV in the second, and that gain is counted. One that runs out of steps may have up to 50 meV left. The size correction (after Kumagai and Oba) uses a static permittivity of 9.6 to 10.0 by axis. Of two sites it is on the one that is lowest at a charge of −1, by 0.20 eV in PBEsol. Its other charges were started only there, and on another site its levels may differ.", "N₂ is taken as no richer than at 1000 K and 1 bar, and all else is at 0 K.", "Only the nearest neighbours are listed, so longer bonds may be left out.", "The remaining notes are on the crystal's structure and ground state.", "The gap in r²SCAN+rVV10 is typically 20 to 30% too narrow, by our tests."], "values": {"host_band_gap_eV": 1.73, "stable_charges": [0, -1], "transition_levels": [{"charges": "0/-1", "above_valence_band_eV": 0.09, "below_conduction_band_eV": 1.64, "kind": "shallow acceptor"}], "formation_energy_with_fermi_level_at_valence_band_top_eV": {"+1": 3.73, "0": 3.01, "-1": 3.09}, "formation_energy_with_fermi_level_in_mid_gap_eV": 2.23, "growth_for_these_energies": {"favours_the_defect": "most", "chemical_potentials_from_elements_at_0_K_eV": {"N": -1.03, "Se": -1.45}, "in_equilibrium_with": ["the phases into which the crystal would decompose, in its place", "elemental Cd", "N₂ gas at 1000 K and 1 bar", "solid CdSe from the Materials Project"]}}, "structure": {"cell": {"a": 4.135, "c": 20.51}, "sites": [["Cd", "3a", 0, 0, 0], ["Zn", "3a", 0, 0, 0.4974], ["Se", "3a", 0, 0, 0.1282], ["Se", "3a", 0, 0, 0.6161]], "relaxed_in": "r²SCAN+rVV10", "starting_structure": "a calculated one from the Materials Project"}, "ground_state": {"method": "r²SCAN+rVV10", "program": "our DFT code", "energy_above_hull_meV_per_atom": 27, "magnetic_order": "none"}, "notes_on_the_results": {"notes": ["Aligned by the mean electrostatic potential, HSE06's valence-band top lies 0.29 eV below r²SCAN+rVV10's, and its conduction-band bottom 0.26 eV above r²SCAN+rVV10's, whose gap is 1.18 eV with the supercell's settings. Unless it is said below, a deep level stays put while those edges move, so its depth changes by that edge's shift.", "The level (0/−1) is shallow: no deeper state of its hole was found by a search that began in PBEsol, and a hydrogen-like model with a calculated band mass of 0.62 free-electron masses binds it by roughly 0.086 eV. No positive state was found to be stable in the gap (though the crossing (+1/−1) lies only 0.32 eV inside the valence band).", "At a charge of −1, it has 1 Zn at 1.92 Å and 3 Cd at 2.16 Å, where Se had 1 Zn at 2.43 Å and 3 Cd at 2.60 Å.", "At a charge of +1 it or the atoms near it can rearrange, but the best such structure that was found misses being stable by 0.72 eV where it comes nearest: it has 1 Zn at 1.96 Å, 1 Se at 1.98 Å and 2 Cd at 2.25 Å, where Se had 1 Zn at 2.43 Å and 3 Cd at 2.60 Å (of which 1 Cd is now 4.27 Å away), and lies 1.2 Å off the site, and one Se atom has moved 0.8 Å towards the defect's site.", "These energies put the crystal 27 meV per atom above its competing phases of other formulas, which is within the functional's error, so it is taken as level with them, which narrows the chemical potentials' range or fixes them.", "The remaining notes are on the crystal's structure and ground state.", "Another structure of this formula, one built by analogy in space group I-42d, lies 23 meV per atom below the crystal."]}, "run_times": {"this_property": ["Our DFT code, r²SCAN single point, 2 runs (4 atoms): 5 s (108 k-points) and 7 s (392 k-points) on 4 vCPUs (AMD EPYC).", "Our DFT code, r²SCAN single point with band energies, 2 runs (4 atoms, 108 k-points): 4 s (bands at 3 k-points) and 7 s (bands at 68 k-points) on 4 vCPUs (AMD EPYC).", "Our DFT code, HSE06 single point (4 atoms, 196 k-points): 29 s on 16 vCPUs (Intel Xeon).", "Our DFT code, r²SCAN single point with band energies (4 atoms, 196 k-points, bands at 4 k-points): 8 s on 4 vCPUs (Intel Xeon).", "Our DFT code, r²SCAN DFPT Γ-point phonons, permittivity and Born charges with their ground state (4 atoms, 256 k-points, 864-point k-mesh for the density and further k-points of its own for the field's response): 17 s on 16 vCPUs (AMD EPYC).", "pydefect, finite-size charge corrections, 13 runs: 2 to 3 s each on 4 vCPUs (AMD EPYC), summing to 27 s.", "Its runs, timed or not, include those on the perfect crystal, and any on an element, but not those behind its hull of competing phases."]}}